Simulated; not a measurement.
{"subject": "A step of wet etching: the Ge–H bond of GeH(GeH₃)(OH)–H, attacked in water by OH⁻, with 3 further water molecules", "context": "The cluster is a free molecule that stands for one site of germanium, with no lattice to hold it. The etchant is met in TMAH, KOH and ammonia baths. Clusters and etchants are crossed systematically, so this needn't be a workable etch, and one step's rate isn't a film's etch rate.", "cluster_smiles": "[OH][GeH:1]([GeH3])[H:2]", "etchant_smiles": "[OH-:3]", "numbered_atoms": "1 is the centre, 2 leaves it, and 3 or an atom like it attacks. Protons on N, O, S and halogens are free to move, so the names are of the starting forms.", "total_charge": -1, "method": {"search": "A learned potential (OrbMol-v2), with a correction for the solvent that we fitted to DFT, searched at random for the complexes, intermediates and saddles, with protons passing directly or by way of the other molecules. It kept only paths on which the named etchant breaks the named bond, though a water may bind the centre too, and which leave the cluster's other bonds whole. So an attack by another of the molecules, on another bond or on a capping group may be faster. Most of that search ran on a quicker network that we taught to copy the potential, which then refined the lowest. All structures are closed shells, so no path by way of radicals, or of the solid's own electrons and holes, was searched.", "structures_and_vibrations": "B3LYP-D4 in PySCF, in a C-PCM continuum of water with SMD's radii (but at least 2 Å for metals), then converged the lowest candidates, followed each saddle downhill to both its ends by relaxations in short steps, and gave the vibrations, by differences of its forces. Its basis is def2-SVP on H to F, and def2-TZVP on heavier atoms without the main groups' f functions, with diffuse functions on N, chalcogens and halogens. Every structure, vibration and energy here is from DFT or beyond. ", "energies": "Final energies are single points by PySCF, in the def2-TZVPD basis with density fitting, in SMD's continuum of water at 25 °C, with SMD18's radii for Br and I and at least 2 Å for each metal. Elements past Kr have def2's scalar-relativistic core potentials, and there is no other relativity, no spin–orbit coupling and no counterpoise correction. The second continuum is C-PCM, with 1.2 times the van der Waals radii (1.32 Å for H, and at least 2.4 Å for metals) and no surface tensions. The values in a vacuum are on the same structures. There most ions with two or more negative charges don't bind their last electrons, which only the basis holds in. CCSD(T) is a composite estimate of its basis limit in a vacuum, with ωB97M-V's solvation energy added: Hartree–Fock in quadruple zeta, MP2's correlation extrapolated from triple and quadruple zeta (both by PySCF), and Psi4's DLPNO-CCSD(T) less its local MP2 in triple zeta, with its normal cut-offs, but for a tight one on pairs and looser ones on triples. The bases are jun-cc-pV(n+d)Z for H, B to F and Al to Cl, cc-pwCVnZ for the d block, and aug-cc-pwCVnZ less its highest diffuse shell for the heavier p block, with core potentials from Cu on. The d block's outer cores and the heavier p block's d shells are correlated, and other cores are frozen. On 14 small reactions of ours, the local approximation was 0.014 eV (0.6% of their mean size) from canonical CCSD(T) on average, and at most 0.04 eV (3%), and bound every complex a little too weakly.", "charges_and_bond_orders": "Charges, Wiberg's bond orders (both in intrinsic atomic orbitals) and frontier levels are ωB97M-V's in SMD. Atoms are numbered by their lines in that point's own structure, and angles are in degrees.", "free_energies": "A free energy adds to each method's energy the zero-point and thermal terms of a rigid rotor and harmonic oscillator, with Grimme's free-rotor entropy for soft modes, at 1 mol/L. Each state is the lowest arrangement that was found for it, with no symmetry number or entropy of conformers, so values are for one bond. Changes of conformer and of hydrogen bonds, the moves of protons away from an intermediate's centre or within the reactants' and products' complexes, and a metal's uptake of water are all taken to be fast.", "barriers_and_rates": "The barrier is the largest rise in free energy along the path, from the separate reactants, their complex, or any intermediate that is reached before that rise's top. B3LYP-D4, with estimated thermal terms, judges which minima off the path are so reached. But where such a minimum seemed deep enough to raise the barrier, and its way in lay within about 30 kJ/mol of that top, ωB97M-V at 25 °C settles it for all methods. Every method's barrier is along the path that is lowest by ωB97M-V, which needn't be its own lowest. Rates are Eyring's, with no tunnelling or recrossing. The continuum is that of pure water at 25 °C at every temperature, which is a rough stand-in for a hot or concentrated bath, and its own entropy is counted in the energy. Bringing molecules together costs a gas's entropy here, so a barrier from the separate reactants probably grows too fast with temperature, by roughly 15 kJ/mol in 100 K, and these rates give no reliable activation energy."}, "known_errors": "These calculations missed their check against measurements, in every method. On 31 measured rates of molecules in water, ωB97M-V's barriers are 13 kJ/mol (17%) off on average, which is over a hundredfold in rate. It orders 49 of 53 clearly different pairs of molecules' rates rightly, but its differences are about as far off as the measured ones are large. Against 19 etch rates of Si, Ge and their compounds, each taken as one site's barrier, it's 27 kJ/mol (30%) off, and orders only 16 of 21 clear pairs rightly, so it doesn't predict selectivities. Its 22 activation energies are 30 kJ/mol (51%) too low on average. No molecule tested an oxidation, fluoride's attack on Si, or any bond of Si or Ge but Si–O, and nothing tested HfO₂, ZrO₂, a low-k film or any III–V compound but AlN. For bonds of Ge, ωB97M-V rightly makes SiGe slower than Si in TMAH, but with a barrier 40 kJ/mol (46%) too high. That of Ge in H₂O₂ is 57 (83%) too high, which wrongly makes it slower than Si there, though it really etches far faster. Water's own path also runs in such a bath, so a barrier above water's doesn't mean that this etchant slows the step. In our own tests, three new searches in place of the one, with an earlier and less thorough way of following them up, moved 102 barriers by 4 kJ/mol (6%) on average, 13 of them by over 10, and by at most 26. Converging and vibrating the structures again in a triple-zeta basis on every atom moved 21 smaller cases' barriers by 1.2 kJ/mol (1.4%) on average, and by at most 4. The forces leave out the grid's response. Adding it, on a finer grid, moved 34 structures' free energies by 0.3 kJ/mol on average (0.4% of a typical barrier), and by at most 3.", "separate_reactants": {"about": "The zero of every level is the cluster alone at 1 mol/L, and the etchant together with its waters at 1 mol/L, each in the continuum.", "cluster": {"centre": "Ge2", "centre's_charge": 0.71, "centre's_neighbours": [{"atoms": "Ge2–H5", "group": "H, which leaves", "length_ang": 1.545, "bond_order": 0.93, "charge": -0.11}, {"atoms": "Ge2–O1", "group": "OH", "length_ang": 1.837, "bond_order": 0.73, "charge": -0.9, "hydrogen_bonds_accepted": 0, "angle_from_the_leaving_atom": 107}, {"atoms": "Ge2–Ge3", "group": "GeH₃", "length_ang": 2.438, "bond_order": 0.96, "charge": 0.25, "angle_from_the_leaving_atom": 113}, {"atoms": "Ge2–H6", "group": "H", "length_ang": 1.539, "bond_order": 0.95, "charge": -0.1, "angle_from_the_leaving_atom": 110}], "highest_filled_eV": -9.608, "lowest_empty_eV": 1.107}, "etchant_with_its_waters": {"molecules": "OH⁻ + 3 H₂O", "highest_filled_eV": -9.85}}, "mechanism": "associative: the centre takes a new group, and the bond breaks afterwards", "lowest_path_found": [{"point": "the reactants' complex", "molecules": "Ge₂H₅O⁻ + 4 H₂O", "free_energy_at_25_C_kJ_per_mol": {"ωB97M-V": 17.0, "PBE0-D3(BJ)": 12.0, "r²SCAN-D4": 8.3, "LC-ωPBE-D3(BJ)": 18.5, "ωB97M-V in C-PCM": 9.7}, "energy_without_thermal_terms_by_ωB97M-V_kJ_per_mol": -44.6, "centre": "Ge2", "centre's_charge": 0.69, "centre's_neighbours": [{"atoms": "Ge2–H4", "group": "H, which leaves", "length_ang": 1.554, "bond_order": 0.92, "charge": -0.13}, {"atoms": "Ge2–O1", "group": "O", "length_ang": 1.781, "bond_order": 0.87, "charge": -0.96, "hydrogen_bonds_accepted": 3, "angle_from_the_leaving_atom": 110}, {"atoms": "Ge2–Ge3", "group": "GeH₃", "length_ang": 2.444, "bond_order": 0.95, "charge": 0.21, "angle_from_the_leaving_atom": 111}, {"atoms": "Ge2–H10", "group": "H", "length_ang": 1.554, "bond_order": 0.92, "charge": -0.13, "angle_from_the_leaving_atom": 108}]}, {"point": "saddle 1", "what": "Between the two ends of its descents, Ge2–O5 forms and H14 moves from O5 to O6.", "unstable_mode_per_cm": "844i", "that_mode_mostly_changes": ["O6–H14", "O5–H14"], "free_energy_at_25_C_kJ_per_mol": {"ωB97M-V": 39.9, "PBE0-D3(BJ)": 41.0, "r²SCAN-D4": 33.9, "LC-ωPBE-D3(BJ)": 43.6, "ωB97M-V in C-PCM": 34.0}, "energy_without_thermal_terms_by_ωB97M-V_kJ_per_mol": -14.8, "centre": "Ge2", "centre's_charge": 0.69, "centre's_neighbours": [{"atoms": "Ge2–H4", "group": "H, which leaves", "length_ang": 1.541, "bond_order": 0.93, "charge": -0.12}, {"atoms": "Ge2–O1", "group": "OH", "length_ang": 1.875, "bond_order": 0.65, "charge": -0.93, "hydrogen_bonds_accepted": 0, "angle_from_the_leaving_atom": 103}, {"atoms": "Ge2–Ge3", "group": "GeH₃", "length_ang": 2.431, "bond_order": 0.96, "charge": 0.25, "angle_from_the_leaving_atom": 116}, {"atoms": "Ge2–O5", "group": "OH₂", "length_ang": 2.678, "bond_order": 0.13, "charge": -0.85, "hydrogen_bonds_accepted": 1, "angle_from_the_leaving_atom": 78}, {"atoms": "Ge2–H10", "group": "H", "length_ang": 1.535, "bond_order": 0.94, "charge": -0.1, "angle_from_the_leaving_atom": 114}], "other_changing_bonds": [{"atoms": "O5–H14", "length_ang": 1.192, "bond_order": 0.46}, {"atoms": "O6–H14", "length_ang": 1.238, "bond_order": 0.41}]}, {"point": "intermediate 1", "what": "an adduct", "molecules": "Ge₂H₇O₂⁻ + 3 H₂O", "free_energy_at_25_C_kJ_per_mol": {"ωB97M-V": 31.1, "PBE0-D3(BJ)": 35.6, "r²SCAN-D4": 29.3, "LC-ωPBE-D3(BJ)": 38.3, "ωB97M-V in C-PCM": 22.6}, "energy_without_thermal_terms_by_ωB97M-V_kJ_per_mol": -38.2, "centre": "Ge2", "centre's_charge": 0.69, "centre's_neighbours": [{"atoms": "Ge2–H4", "group": "H, which leaves", "length_ang": 1.538, "bond_order": 0.92, "charge": -0.12}, {"atoms": "Ge2–O1", "group": "OH", "length_ang": 2.056, "bond_order": 0.43, "charge": -0.93, "hydrogen_bonds_accepted": 1, "angle_from_the_leaving_atom": 86}, {"atoms": "Ge2–Ge3", "group": "GeH₃", "length_ang": 2.441, "bond_order": 0.95, "charge": 0.21, "angle_from_the_leaving_atom": 124}, {"atoms": "Ge2–O5", "group": "OH", "length_ang": 2.05, "bond_order": 0.44, "charge": -0.93, "hydrogen_bonds_accepted": 1, "angle_from_the_leaving_atom": 86}, {"atoms": "Ge2–H10", "group": "H", "length_ang": 1.545, "bond_order": 0.92, "charge": -0.12, "angle_from_the_leaving_atom": 119}]}, {"point": "saddle 2", "what": "Between the two ends of its descents, Ge2–H4 breaks.", "unstable_mode_per_cm": "211i", "that_mode_mostly_changes": ["Ge2–H4"], "free_energy_at_25_C_kJ_per_mol": {"ωB97M-V": 105.7, "PBE0-D3(BJ)": 109.7, "r²SCAN-D4": 104.5, "LC-ωPBE-D3(BJ)": 115.9, "ωB97M-V in C-PCM": 100.4}, "energy_without_thermal_terms_by_ωB97M-V_kJ_per_mol": 39.5, "centre": "Ge2", "centre's_charge": 0.98, "centre's_neighbours": [{"atoms": "Ge2–H4", "group": "H, which leaves", "length_ang": 2.669, "bond_order": 0.14, "charge": -0.64}, {"atoms": "Ge2–O1", "group": "OH", "length_ang": 1.836, "bond_order": 0.68, "charge": -0.87, "hydrogen_bonds_accepted": 1, "angle_from_the_leaving_atom": 65}, {"atoms": "Ge2–Ge3", "group": "GeH₃", "length_ang": 2.43, "bond_order": 0.95, "charge": 0.26, "angle_from_the_leaving_atom": 81}, {"atoms": "Ge2–O5", "group": "OH", "length_ang": 1.845, "bond_order": 0.69, "charge": -0.86, "hydrogen_bonds_accepted": 1, "angle_from_the_leaving_atom": 162}, {"atoms": "Ge2–H10", "group": "H", "length_ang": 1.541, "bond_order": 0.9, "charge": -0.1, "angle_from_the_leaving_atom": 86}]}, {"point": "intermediate 2", "what": "an intermediate with the bond broken and a new group on the centre", "molecules": "Ge₂H₆O₂ + H⁻ + 3 H₂O", "free_energy_at_25_C_kJ_per_mol": {"ωB97M-V": 88.7, "PBE0-D3(BJ)": 85.3, "r²SCAN-D4": 78.1, "LC-ωPBE-D3(BJ)": 96.2, "ωB97M-V in C-PCM": 84.9}, "energy_without_thermal_terms_by_ωB97M-V_kJ_per_mol": 24.2, "centre": "Ge2", "centre's_charge": 1.03, "centre's_neighbours": [{"atoms": "Ge2–H4", "group": "H, which leaves", "length_ang": 3.526, "bond_order": 0, "charge": -0.56}, {"atoms": "Ge2–O1", "group": "OH", "length_ang": 1.825, "bond_order": 0.73, "charge": -0.87, "hydrogen_bonds_accepted": 1, "angle_from_the_leaving_atom": 81}, {"atoms": "Ge2–Ge3", "group": "GeH₃", "length_ang": 2.44, "bond_order": 0.93, "charge": 0.24, "angle_from_the_leaving_atom": 90}, {"atoms": "Ge2–O5", "group": "OH", "length_ang": 1.809, "bond_order": 0.77, "charge": -0.92, "hydrogen_bonds_accepted": 0, "angle_from_the_leaving_atom": 42}, {"atoms": "Ge2–H10", "group": "H", "length_ang": 1.537, "bond_order": 0.93, "charge": -0.1, "angle_from_the_leaving_atom": 146}]}, {"point": "saddle 3", "what": "Between the two ends of its descents, H9 moves from O1 to H4.", "unstable_mode_per_cm": "1378i", "that_mode_mostly_changes": ["H4–H9", "O1–H9"], "free_energy_at_25_C_kJ_per_mol": {"ωB97M-V": 94.9, "PBE0-D3(BJ)": 88.5, "r²SCAN-D4": 76.6, "LC-ωPBE-D3(BJ)": 101.0, "ωB97M-V in C-PCM": 91.7}, "energy_without_thermal_terms_by_ωB97M-V_kJ_per_mol": 39.0, "centre": "Ge2", "centre's_charge": 1.03, "centre's_neighbours": [{"atoms": "Ge2–H4", "group": "H₂, which leaves", "length_ang": 3.353, "bond_order": 0, "charge": -0.42}, {"atoms": "Ge2–O1", "group": "OH", "length_ang": 1.79, "bond_order": 0.82, "charge": -0.94, "hydrogen_bonds_accepted": 1, "angle_from_the_leaving_atom": 39}, {"atoms": "Ge2–Ge3", "group": "GeH₃", "length_ang": 2.444, "bond_order": 0.92, "charge": 0.2, "angle_from_the_leaving_atom": 87}, {"atoms": "Ge2–O5", "group": "OH", "length_ang": 1.827, "bond_order": 0.74, "charge": -0.92, "hydrogen_bonds_accepted": 0, "angle_from_the_leaving_atom": 87}, {"atoms": "Ge2–H10", "group": "H", "length_ang": 1.543, "bond_order": 0.92, "charge": -0.11, "angle_from_the_leaving_atom": 147}], "other_changing_bonds": [{"atoms": "O1–H9", "length_ang": 1.206, "bond_order": 0.44}, {"atoms": "H4–H9", "length_ang": 1.057, "bond_order": 0.45}]}, {"point": "the products' complex", "molecules": "Ge₂H₅O₂⁻ + H₂ + 3 H₂O", "free_energy_at_25_C_kJ_per_mol": {"ωB97M-V": 1.5, "PBE0-D3(BJ)": 5.5, "r²SCAN-D4": -6.8, "LC-ωPBE-D3(BJ)": 7.5, "ωB97M-V in C-PCM": 0.9}, "energy_without_thermal_terms_by_ωB97M-V_kJ_per_mol": -39.9, "centre": "Ge2", "centre's_charge": 1.02, "centre's_neighbours": [{"atoms": "Ge2–H4", "group": "H₂, which leaves", "length_ang": 4.078, "bond_order": 0, "charge": 0.01}, {"atoms": "Ge2–O1", "group": "OH", "length_ang": 1.859, "bond_order": 0.66, "charge": -0.87, "hydrogen_bonds_accepted": 1}, {"atoms": "Ge2–Ge3", "group": "GeH₃", "length_ang": 2.446, "bond_order": 0.92, "charge": 0.21}, {"atoms": "Ge2–O5", "group": "O", "length_ang": 1.751, "bond_order": 0.96, "charge": -1.03, "hydrogen_bonds_accepted": 2}, {"atoms": "Ge2–H10", "group": "H", "length_ang": 1.549, "bond_order": 0.89, "charge": -0.13}]}], "barrier": {"at_25_C_kJ_per_mol": {"ωB97M-V": 105.7, "PBE0-D3(BJ)": 109.7, "r²SCAN-D4": 104.5, "LC-ωPBE-D3(BJ)": 115.9, "ωB97M-V in C-PCM": 100.4}, "range_over_the_methods_kJ_per_mol": 15.5, "that_range_as_percent_of_ωB97M-V's_barrier": 15, "by_ωB97M-V_it_runs": "from the separate reactants to saddle 2", "its_parts_by_ωB97M-V_kJ_per_mol": {"energy_in_a_vacuum": 3.0, "the_continuum": 36.5, "zero_point_energy": 8.3, "thermal_enthalpy": -3.7, "minus_T_times_entropy": 61.7}, "the_same_rise_by_the_structures'_B3LYP-D4_kJ_per_mol": 127.8}, "rates": [{"celsius": 25, "barrier_by_ωB97M-V_kJ_per_mol": 105.7, "log10_of_the_rate_per_second_with_1_mol_per_L_of_etchant": {"ωB97M-V": -5.7, "PBE0-D3(BJ)": -6.4, "r²SCAN-D4": -5.5, "LC-ωPBE-D3(BJ)": -7.5, "ωB97M-V in C-PCM": -4.8}, "log10_of_the_dilute_rate_constant_from_the_separate_reactants_by_ωB97M-V_L_per_mol_s": -5.7}, {"celsius": 80, "barrier_by_ωB97M-V_kJ_per_mol": 116.6, "log10_of_the_rate_per_second_with_1_mol_per_L_of_etchant": {"ωB97M-V": -4.4, "PBE0-D3(BJ)": -5.0, "r²SCAN-D4": -4.2, "LC-ωPBE-D3(BJ)": -5.9, "ωB97M-V in C-PCM": -3.6}}], "another_path": {"mechanism": "associative: the centre takes a new group, and the bond breaks afterwards", "points": ["the reactants' complex", "saddle 1", "intermediate 1", {"point": "saddle 4", "what": "Between the two ends of its descents, Ge2–H4 breaks, H14 moves from O5 to O6 and H16 moves from O6 to H4.", "unstable_mode_per_cm": "1158i", "that_mode_mostly_changes": ["O6–H16", "H4–H16"], "free_energy_at_25_C_kJ_per_mol": {"ωB97M-V": 113.2, "PBE0-D3(BJ)": 108.2, "r²SCAN-D4": 95.9, "LC-ωPBE-D3(BJ)": 120.1, "ωB97M-V in C-PCM": 104.5}, "energy_without_thermal_terms_by_ωB97M-V_kJ_per_mol": 57.2, "centre": "Ge2", "centre's_charge": 0.96, "centre's_neighbours": [{"atoms": "Ge2–H4", "group": "H₂, which leaves", "length_ang": 2.25, "bond_order": 0.19, "charge": -0.35}, {"atoms": "Ge2–O1", "group": "OH", "length_ang": 1.879, "bond_order": 0.63, "charge": -0.88, "hydrogen_bonds_accepted": 1, "angle_from_the_leaving_atom": 178}, {"atoms": "Ge2–Ge3", "group": "GeH₃", "length_ang": 2.427, "bond_order": 0.94, "charge": 0.25, "angle_from_the_leaving_atom": 78}, {"atoms": "Ge2–O5", "group": "OH", "length_ang": 1.83, "bond_order": 0.72, "charge": -0.87, "hydrogen_bonds_accepted": 1, "angle_from_the_leaving_atom": 84}, {"atoms": "Ge2–H10", "group": "H", "length_ang": 1.54, "bond_order": 0.9, "charge": -0.11, "angle_from_the_leaving_atom": 80}], "other_changing_bonds": [{"atoms": "H4–H16", "length_ang": 1.015, "bond_order": 0.49}, {"atoms": "O6–H16", "length_ang": 1.243, "bond_order": 0.4}]}, "the products' complex"], "barrier_at_25_C_kJ_per_mol": {"ωB97M-V": 113.2, "PBE0-D3(BJ)": 108.2, "r²SCAN-D4": 95.9, "LC-ωPBE-D3(BJ)": 120.1, "ωB97M-V in C-PCM": 104.5}}, "net_reaction": {"about": "That bond's reaction with the neutral reagent, between separate molecules in the continuum with no explicit water, each at 1 mol/L but for water, which is pure. Against eight measured equilibria, ωB97M-V's net reactions are 28 kJ/mol (109%) too favourable for the four in which HF replaces a borate's OH, and 6 (47%) off on average for the rest.", "smiles": "O + [OH][GeH2][GeH3] >> [H][H] + [OH][GeH]([OH])[GeH3]", "free_energy_at_25_C_kJ_per_mol": {"ωB97M-V": -20.8, "PBE0-D3(BJ)": -15.1, "r²SCAN-D4": -26.6, "LC-ωPBE-D3(BJ)": -16.9, "CCSD(T)": -18.1, "ωB97M-V in C-PCM": -23.1}, "energy_without_thermal_terms_by_ωB97M-V_kJ_per_mol": -8.4}, "other_saddles_or_held_points": {"about": "These are the structures' own B3LYP-D4 energies, with no thermal terms, above the reactants' complex. None is on the paths above.", "list": [{"between": ["the reactants' complex", "the products' complex"], "is_a_saddle": true, "energy_kJ_per_mol": 122.3, "changing_bonds_ang": ["Ge–H 2.18", "H–H 0.96", "O–H 1.32"]}]}, "starts_in_the_search": 8666, "series": ["Ge(GeH₃)–H, with H or OH on the centre, in which what changes is the number of OH groups on the centre", "GeH(GeH₃)(OH)–H with each etchant"], "structures_ang": {"the separate cluster": ["O 1.021 1.671 0.957", "Ge -0.526 0.808 0.470", "Ge 0.019 -1.160 -0.861", "H 1.632 1.067 1.407", "H -1.287 0.465 1.771", "H -1.271 1.908 -0.305", "H 0.928 -2.103 -0.048", "H -1.270 -1.915 -1.242", "H 0.755 -0.741 -2.148"], "the reactants' complex": ["O -0.431 0.057 0.884", "Ge -1.646 -0.838 -0.061", "Ge -0.976 -0.877 -2.411", "H -3.033 -0.158 0.100", "O 0.770 1.886 -0.535", "O 1.696 -1.352 1.365", "O -1.245 1.327 3.013", "O 3.030 0.222 -0.531", "H 0.328 1.887 -1.397", "H -1.763 -2.288 0.487", "H -0.873 0.558 -2.978", "H 0.410 -1.539 -2.578", "H -1.979 -1.655 -3.294", "H 0.266 1.187 0.011", "H 0.844 -0.810 1.214", "H 1.955 -1.169 2.280", "H -0.946 0.839 2.175", "H -1.383 2.242 2.729", "H 2.298 0.873 -0.626", "H 2.678 -0.394 0.151"], "saddle 1": ["O 2.069 -3.522 0.279", "Ge 0.827 -2.138 0.519", "Ge 0.733 -0.994 -1.624", "H 1.421 -1.339 1.694", "O -1.071 -0.296 0.943", "O 0.255 1.668 1.476", "O -0.567 3.210 -0.489", "O -2.504 1.159 -0.852", "H 2.908 -3.177 -0.063", "H -0.378 -3.004 0.912", "H -0.619 -1.248 -2.321", "H 0.922 0.525 -1.461", "H 1.853 -1.523 -2.550", "H -0.407 0.650 1.236", "H -0.207 2.658 0.281", "H 1.185 1.417 1.383", "H -0.903 4.022 -0.083", "H -1.529 -0.575 1.749", "H -2.060 0.556 -0.199", "H -1.928 1.953 -0.830"], "intermediate 1": ["O 0.578 1.316 2.017", "Ge 1.299 -0.129 0.744", "Ge 0.723 1.233 -1.199", "H 0.308 -1.077 1.441", "O 1.815 -1.746 -0.405", "O -2.571 -1.079 -0.018", "O -0.505 -2.192 -1.579", "O -1.995 1.246 1.471", "H 0.982 2.177 1.833", "H 2.728 -0.002 1.316", "H 1.155 2.704 -0.984", "H 1.411 0.734 -2.493", "H -0.797 1.250 -1.470", "H 2.489 -1.501 -1.057", "H -2.282 -0.279 0.477", "H -1.788 -1.391 -0.524", "H -0.490 -1.712 -2.420", "H 0.410 -2.040 -1.179", "H -2.456 1.170 2.320", "H -1.016 1.318 1.710"], "saddle 2": ["O 1.245 -0.957 0.601", "Ge 0.933 0.788 1.079", "Ge -0.465 2.106 -0.408", "H 2.314 0.463 -1.182", "O -0.179 0.485 2.520", "O 0.812 -0.761 -2.850", "O -0.931 -1.878 -0.719", "O -2.472 -0.656 1.361", "H 1.827 -0.798 -0.186", "H 2.236 1.381 1.651", "H 0.407 3.147 -1.131", "H -1.544 2.833 0.421", "H -1.146 1.192 -1.438", "H 0.250 -0.050 3.207", "H 0.149 -1.169 -2.260", "H 1.410 -0.261 -2.217", "H -0.125 -1.635 -0.189", "H -0.959 -2.846 -0.712", "H -2.049 -1.116 0.605", "H -1.711 -0.267 1.846"], "intermediate 2": ["O -0.447 -1.635 0.439", "Ge 0.255 -0.495 1.680", "Ge 2.689 -0.528 1.524", "H 0.128 1.687 -1.086", "O -0.409 1.144 1.300", "O -2.242 1.466 -1.808", "O 0.723 -0.610 -1.845", "O -3.011 -0.834 -0.385", "H -0.027 -1.423 -0.432", "H -0.404 -0.906 3.007", "H 3.119 -0.138 0.098", "H 3.216 -1.940 1.844", "H 3.290 0.475 2.528", "H -0.173 1.397 0.352", "H -1.280 1.587 -1.518", "H -2.781 -0.014 -0.878", "H 0.508 0.338 -1.562", "H 1.683 -0.681 -1.723", "H -2.692 2.263 -1.488", "H -2.146 -1.154 -0.046"], "saddle 3": ["O -1.448 0.633 0.286", "Ge -0.253 1.635 -0.593", "Ge 1.490 0.243 -1.591", "H -0.443 -0.639 1.864", "O 0.510 2.763 0.625", "O -2.311 -1.347 -1.297", "O 1.634 0.791 2.313", "O -0.381 -2.724 0.248", "H -0.907 -0.038 1.129", "H -1.007 2.586 -1.546", "H 2.468 1.107 -2.413", "H 0.871 -0.816 -2.524", "H 2.287 -0.478 -0.485", "H 0.991 2.212 1.283", "H -2.060 -0.570 -0.716", "H -3.220 -1.570 -1.046", "H 0.846 0.203 2.168", "H 2.325 0.394 1.759", "H -0.327 -1.996 0.909", "H -1.066 -2.390 -0.372"], "the products' complex": ["O -1.189 0.614 1.238", "Ge -1.146 -0.469 -0.272", "Ge -0.742 -2.758 0.491", "H 1.674 0.039 2.630", "O 0.114 0.095 -1.349", "O 0.170 2.598 -1.993", "O -1.197 3.263 0.355", "O 2.418 -1.100 -1.006", "H -0.395 0.481 1.779", "H -2.565 -0.195 -0.830", "H -1.735 -3.163 1.602", "H -0.893 -3.755 -0.677", "H 0.691 -2.886 1.049", "H -0.706 3.131 -0.489", "H 0.161 1.604 -1.748", "H 1.102 2.860 -1.953", "H -1.222 2.356 0.739", "H 1.698 -0.265 1.932", "H 1.521 -0.643 -1.127", "H 2.241 -1.809 -0.370"], "saddle 4": ["O -1.901 1.190 -0.603", "Ge -0.024 1.100 -0.620", "Ge 0.453 1.485 1.728", "H 2.221 0.959 -0.566", "O 0.074 -0.636 -1.191", "O 2.713 -1.055 -1.451", "O -2.884 -0.611 1.245", "O -0.750 -2.380 0.714", "H -2.272 1.079 -1.492", "H 0.321 2.090 -1.749", "H -0.819 1.815 2.538", "H 1.447 2.655 1.851", "H 1.100 0.213 2.305", "H 1.021 -0.893 -1.374", "H 3.041 -0.864 -2.344", "H 2.510 0.073 -0.968", "H -2.203 -1.311 1.146", "H -2.601 0.064 0.582", "H -1.018 -3.194 0.261", "H -0.430 -1.777 -0.010"]}, "run_times": ["search by a learned potential (OrbMol-v2) plus a model of solvation, 2 runs (11 to 20 atoms): 298 to 1,179 s each on 16 vCPUs (AMD EPYC, Intel Xeon).", "convergence of saddles, with the descents to their ends, by B3LYP-D4 in C-PCM water, in PySCF, 5 runs (20 atoms): 198 to 909 s each on 8 vCPUs (AMD EPYC, Intel Xeon).", "relaxation of the lowest candidates by B3LYP-D4 in C-PCM water, in PySCF, 4 runs (20 atoms): 258 to 307 s each on 8 vCPUs (AMD EPYC, Intel Xeon).", "vibrations by B3LYP-D4 in C-PCM water, in PySCF, 8 runs (20 atoms): 326 to 422 s each on 16 vCPUs (AMD EPYC, Intel Xeon).", "def2-TZVPD single points in PySCF, in four functionals in SMD water, and in ωB97M-V also in C-PCM and a vacuum, 15 runs (2 to 20 atoms): 5 to 533 s each on 4 vCPUs (AMD EPYC).", "search by a learned potential (OrbMol-v2) plus a model of solvation, 4 runs (2 to 10 atoms): 10 to 240 s each on 4 vCPUs (AMD EPYC).", "relaxation of the lowest candidates by B3LYP-D4 in C-PCM water, in PySCF, 5 runs (2 to 11 atoms): 12 to 159 s each on 4 vCPUs (AMD EPYC).", "vibrations by B3LYP-D4 in C-PCM water, in PySCF, 5 runs (2 to 11 atoms): 4 to 172 s each on 4 vCPUs (AMD EPYC)."]}